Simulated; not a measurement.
{"formula": "Li2MnI5", "space_group": "Cm", "property": "Bader charges", "method": {"name": "r²SCAN+U+rVV10 (U = 1.7 eV on Mn), with Bader's analysis of the density", "program": "our DFT code", "known_error": "In our tests on over 100 crystals, our DFT code's and VASP's mean charges of an element differed by 0.01 e in the median, and by about 0.3 e at most, in perchlorates, where our DFT code's match a calculation with all the electrons."}, "notes": ["Sites are numbered by element in the order of the structure's list, and are given only where an element's atoms differ by 0.05 e or more.", "A Bader charge is not an oxidation state: in a salt it's usually smaller, and in an alloy it also counts how the atoms share the space.", "Our own script averages the atoms' charges, and gives any maximum of the density on a bond between two like atoms of a non-metal or metalloid to those atoms.", "The values leave out spin–orbit coupling.", "The remaining notes are on the crystal's structure and ground state.", "In our tests on five chlorides and bromides, the gap in r²SCAN with a U was up to 1.5 eV too narrow.", "With spin–orbit coupling a gap in r²SCAN+U+rVV10 is usually too narrow, so it needn't be nearer the real one than the gap without.", "r²SCAN+U+rVV10 can choose the wrong magnetic order, or give one to a crystal that really has none."], "caution": "The crystal's structure or ground state is in some doubt; see the notes after the results.", "structure": {"cell": {"a": 11.365, "b": 9.051, "c": 6.687, "beta": 127.42}, "sites": [["Li", "4b", 0, 0.2087, 0], ["Mn", "2a", 0.1983, 0, 0.8025], ["I", "2a", 0.1909, 0, 0.374], ["I", "2a", 0.4976, 0, 0.1609], ["I", "2a", 0.906, 0, 0.5978], ["I", "4b", 0.2027, 0.2956, 0.8733]], "relaxed_in": "r²SCAN+U+rVV10 (U = 1.7 eV on Mn)", "starting_structure": "a calculated one from the Alexandria database"}, "values": {"mean_charges_e": {"Li": 0.9, "Mn": 1.18, "I": -0.6}, "charges_of_unlike_sites_e": {"I1": -0.75, "I2": -0.57, "I3": -0.57, "I4": -0.55}, "mean_basin_volumes_Å3": {"Li": 4.3, "Mn": 13.4, "I": 50.1}}, "ground_state": {"method": "r²SCAN+U+rVV10", "program": "our DFT code", "energy_above_hull_meV_per_atom": 100, "magnetic_order": "antiferromagnetic", "kind_of_order_is_decided_in_this_method": false}, "notes_on_the_results": {"notes": ["The remaining notes are on the crystal's structure and ground state.", "The magnetic order is undecided, since the lowest states are too close to rank with confidence."]}, "run_times": {"this_property": ["Our DFT code, r²SCAN+U+rVV10 single point with Bader charges (16 atoms, 180 k-points, spin-polarised): 4.8 min on 16 vCPUs (Intel Xeon)."]}}